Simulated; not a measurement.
{"formula": "LiBeAs", "space_group": "P4/nmm", "property": "large polarons", "method": {"name": "r²SCAN, by Fröhlich's model and Feynman's solution of it, from the band masses, the Born charges and the vibrations at Γ", "program": "dft", "known_error": "In our tests on six simple semiconductors and halides, the electrons' coupling lay within 20% of the value that follows from measurements in five (listed by Devreese, arXiv:cond-mat/0004497) and was half of it in CuCl (whose measured phonon we took from memory), and holes, edges of d or f bands and compounds of Pb, Bi or Po weren't tested."}, "notes": ["Spin–orbit coupling is left out. Where an edge is made of the levels of As, other than s levels, it can change that carrier's mass severalfold, and the other values change with the mass.", "Masses are in electron masses, at the polar phonons' energy from each band edge, and α is the Fröhlich coupling. The model leaves out short-range forces, which can trap a carrier whatever its α.", "Here k is in the reciprocal vectors of the cell that is given.", "The remaining notes are on the crystal's structure and ground state.", "The gap in r²SCAN is typically 20 to 30% too narrow, by our tests."], "caution": "Some of these results are doubtful; see the notes after them.", "values": {"electron_frohlich_coupling": 0.626, "electron_polaron_binding_meV": 29, "electron_polaron_mass_m_e": 0.37, "hole_frohlich_coupling": 0.679, "hole_polaron_binding_meV": 32, "hole_polaron_mass_m_e": 0.38, "mean_longitudinal_polar_phonon_meV": 46}, "structure": {"origin_choice": 2, "cell": {"a": 3.738, "c": 6.193}, "sites": [["Li", "2c", 0.25, 0.25, 0.3494], ["Be", "2a", 0.75, 0.25, 0], ["As", "2c", 0.25, 0.25, 0.7776]], "relaxed_in": "r²SCAN", "starting_structure": "a measured one from the Crystallography Open Database"}, "ground_state": {"method": "r²SCAN", "program": "dft", "energy_above_hull_meV_per_atom": 0, "magnetic_order": "none"}, "notes_on_the_results": {"notes": ["ε∞ is 8.09 and ε₀ is 15.1, and 1/ε∞ − 1/ε₀, as a mean over directions, is 0.0574. The longitudinal polar modes that screen most lie between 30 and 55 meV.", "Electrons, at Z: the conductivity mass is 0.32, and α uses ⟨√m⟩² = 0.39. Summed over the polar modes, α is 0.63, and with a mean phonon of 46 meV the length √(ħ/2mω) is 14.5 Å. The polaron is bound by 29.0 meV, and its mass is 0.37. With the band's anisotropy, the coupling is taken to add to the polaron's mass as α = 0.78 would in a round band. By direction and band, the masses run from about 0.22 to 2.3 or more, so one mass stands for them only roughly.", "Holes, at a point near k = (0.14, 0, 0): the conductivity mass is 0.32, and α uses ⟨√m⟩² = 0.47. Summed over the polar modes, α is 0.68, and with a mean phonon of 46 meV the length √(ħ/2mω) is 13.3 Å. The polaron is bound by 31.5 meV, and its mass is 0.38. With the band's anisotropy, the coupling is taken to add to the polaron's mass as α = 1.03 would in a round band. By direction and band, the masses run from about 0.12 to 1.8 or more, so one mass stands for them only roughly. At 0.24 Å⁻¹ from this edge the band is still within 0.02 eV of it, where even the heaviest fitted mass would put it 0.12 eV away. So the band is flatter along that way than the model takes it to be, or has another valley there, and these carriers' values are rough.", "With so narrow a calculated gap, ε∞ and a light band's mass can be far off, and the polarons' values with them.", "The remaining notes are on the crystal's structure and ground state.", "Learned potentials relaxed some other structures of this formula and put them higher, and DFT didn't calculate them, so one may still be lower."]}, "run_times": {"this_property": ["r²SCAN DFPT Γ-point phonons, permittivity and Born charges with their ground state (6 atoms, 150 k-points, 600-point k-mesh for the density and further k-points of its own for the field's response): 45 s on 4 vCPUs (AMD EPYC).", "r²SCAN single point with band energies, 2 runs (6 atoms, 100 k-points): 5 s (bands at 49 k-points) and 5 s (bands at 98 k-points) on 4 vCPUs (AMD EPYC).", "Together these used 3.7 vCPU-minutes."]}}